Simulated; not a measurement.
{"material": "amorphous SiO₂/largely crystalline HfO₂ with an oxide layer of 75% Nb and 25% Sn", "family": "dipole layers between amorphous silica and largely crystalline hafnia", "design": {"dopant": "Nb", "codopant": "Sn", "share": 25}, "added_cations_1e14_per_cm2": {"Nb": 5.44, "Sn": 1.81}, "method": "Learned potentials made this structure. NEP89 quenched the two films, and PET-MAD relaxed them, and then, with every mass set to 25 u, melted the middle of the stack at 5000 K, held it at 3200 K for 4.5 ps, cooled it to 1400 K in 9 ps and then to 100 K, and relaxed it. r²SCAN at 500 eV (PAW, Γ point, dipole correction) then relaxed it for up to 12 steps, towards 0.12 eV/Å. Atoms tagged 0 stayed where the potentials put them, and those tagged 2 moved as one body. The undoped stacks' and crystalline oxides' values were calculated beforehand in the DFT code, with the same PAW files. A threshold shift is the vacuum step of a blank, which is the same stack with a layer of HfO₂, less this stack's.", "check_against_measurements": "This method missed its check: for six elements, differences between mean shifts were 0.32 V off, where 0.25 was allowed and predicting no change gives 0.44. That supports a large change's direction, and not its size. The other quantities are unchecked. No measured shift was compared for Nb. No measured shift was compared for Sn.", "limits": "There is no silicon channel, gate metal or fixed charge, and the layer was put at the interface by hand. The potentials have no explicit long-range electrostatics. PET-MAD's energies favour large dipoles more than r²SCAN's do, so it probably exaggerates differences between layers. The slab's free faces can set its gap. The melt's height is fixed by an assumed volume for each oxide, which the added thickness mostly repeats.", "note": "This is one small glass. Its step scatters from glass to glass by 0.6 to 1.2 V, depending on the layer, so only the mean of many is a prediction. A state's shares are as the DFT code divides it among the atoms, and another division would give other shares.", "zero_of_the_shifts": "The blank only adds HfO₂ to HfO₂, which should shift nothing, yet its vacuum step lies 0.26 ± 0.05 V from that of the stack with no layer, for an unknown cause. So the zero of these shifts is unsure by about that much, and those from the blank were mostly more negative than the measured ones. This layer's mean shift is negative from the blank and positive from the stack with no layer, so the calculation doesn't show which way it moves a threshold.", "threshold_shift_of_all_cells_V": {"mean": -0.261, "standard_error": 0.077, "cells": 123, "mean_from_the_stack_with_no_layer": 0.012}, "r2SCAN": {"vacuum_step_hafnia_less_silica_eV": -1.566, "slab_gap_eV": 3.345, "highest_filled_state_shares": {"O": 0.95, "Si": 0.01, "Hf": 0.03, "Nb": 0.01, "Sn": 0.0}, "lowest_empty_state_shares": {"O": 0.31, "Si": 0.0, "Hf": 0.03, "Nb": 0.63, "Sn": 0.02}, "threshold_shift_V": 0.152, "largest_force_left_eV_per_angstrom": 0.096, "dopants": {"Nb": {"effective_coordination_number": 4.7, "oxygen_bond_angstrom": 1.918, "share_of_its_oxygens_on_Si": 0.14, "share_of_its_oxygens_on_Hf": 0.45}, "Sn": {"effective_coordination_number": 4.44, "oxygen_bond_angstrom": 1.97, "share_of_its_oxygens_on_Si": 0.56, "share_of_its_oxygens_on_Hf": 0.0}}, "Si_O_Si_bridges": 41, "oxygens_on_one_Si": 14, "O_O_bonds": 0}, "structure_from_the_learned_potentials": {"cell_angstrom": [10.5, 10.5, 30.0], "elements": "O O O O O Si Si O Si Si Si O Si Si O O O Si O Si Si O O Si Si Si O O O O O Si O O O O O O O O Si O O O Si O O O O O O O O Si O O O Si Si O Si Si Si O Si O Si O O O O O Hf O O O Hf O Hf O O O O O O O Hf O O O Hf Hf O O O O Hf O O O O O O Hf Hf O Hf O Hf O O Hf O O Hf Hf O O Hf O Hf O Hf O Hf O Hf O O Hf O Hf O O Hf O O O O O O O Hf Hf O O Nb O O Nb O O O O O Nb O O Nb Sn Nb O O O O O Sn O O O Nb", "tags": "101011000000111100101101001100010011001110100001010111001011010010110110211222221212112212212221212111111112222111222112211211122212121221211211111111111111111111111111111", "positions_angstrom": [[9.699, 7.405, 10.623], [6.463, 9.793, 5.398], [8.326, 5.901, 12.364], [7.145, 3.904, 5.778], [5.566, 6.107, 12.616], [9.31, 0.797, 9.148], [5.062, 9.721, 6.236], [4.737, 3.018, 6.322], [2.286, 0.317, 6.315], [1.471, 7.931, 7.584], [6.609, 5.971, 8.671], [3.157, 4.156, 8.052], [2.106, 5.669, 11.906], [9.622, 5.963, 11.384], [1.251, 8.167, 9.168], [2.689, 4.364, 12.674], [5.326, 6.929, 8.296], [5.747, 4.28, 6.513], [2.956, 6.927, 12.523], [3.699, 2.698, 7.511], [0.199, 8.647, 10.302], [2.536, 2.892, 10.212], [3.79, 0.089, 5.679], [7.479, 9.546, 18.053], [8.681, 3.822, 6.346], [6.807, 9.943, 8.665], [9.854, 9.968, 9.897], [4.618, 8.675, 11.874], [4.597, 8.189, 6.126], [6.177, 4.528, 8.064], [0.676, 4.201, 8.69], [3.901, 1.97, 10.262], [8.748, 3.639, 7.966], [8.982, 10.395, 5.458], [0.52, 5.79, 12.193], [6.761, 6.047, 10.276], [1.889, 9.407, 7.027], [8.011, 6.479, 7.95], [9.749, 2.181, 9.882], [7.674, 0.747, 9.134], [2.167, 4.209, 9.33], [4.516, 2.015, 8.73], [7.96, 7.396, 15.387], [9.978, 0.842, 7.675], [9.97, 1.032, 6.059], [5.452, 10.163, 7.775], [8.366, 7.775, 5.635], [9.768, 8.915, 16.53], [2.732, 6.909, 7.332], [1.088, 9.0, 11.6], [0.962, 0.732, 5.451], [7.263, 9.69, 16.47], [3.436, 0.511, 10.782], [4.366, 6.838, 13.435], [9.45, 2.54, 5.699], [2.49, 1.681, 7.189], [4.637, 8.027, 14.478], [7.912, 9.303, 5.976], [6.112, 9.23, 11.507], [6.343, 9.097, 9.914], [9.066, 6.73, 6.69], [6.922, 6.521, 11.831], [4.341, 6.862, 6.987], [4.889, 5.607, 6.082], [8.449, 8.905, 15.616], [9.337, 5.275, 6.008], [9.743, 3.675, 9.234], [6.403, 0.187, 12.02], [0.046, 7.358, 7.02], [7.107, 8.108, 12.089], [9.351, 4.743, 10.363], [7.828, 9.237, 7.61], [9.575, 9.416, 23.062], [7.723, 5.218, 18.768], [7.393, 1.962, 19.941], [0.187, 0.666, 22.783], [6.906, 7.665, 24.153], [5.755, 2.416, 24.593], [4.315, 2.414, 23.073], [2.947, 9.407, 24.535], [9.309, 5.745, 20.913], [0.502, 5.916, 24.599], [3.962, 5.763, 14.651], [5.755, 5.919, 24.593], [2.255, 6.725, 17.093], [4.293, 7.481, 19.01], [6.907, 4.166, 24.159], [2.945, 5.91, 24.547], [1.445, 4.266, 18.411], [0.188, 4.164, 22.786], [9.572, 2.416, 23.065], [2.944, 7.599, 20.502], [2.91, 0.664, 22.588], [5.435, 4.164, 22.777], [2.946, 2.406, 24.552], [6.646, 6.901, 20.544], [9.573, 5.916, 23.061], [4.118, 2.383, 21.003], [0.503, 2.413, 24.602], [1.634, 2.596, 20.599], [1.671, 6.061, 20.069], [2.185, 9.108, 19.206], [6.228, 10.094, 18.928], [9.002, 0.758, 20.37], [4.299, 9.551, 18.679], [6.106, 4.057, 20.256], [4.167, 7.234, 16.295], [5.436, 7.662, 22.767], [4.318, 5.912, 23.072], [2.912, 7.652, 22.587], [8.194, 2.42, 24.531], [8.122, 4.027, 20.445], [2.447, 9.961, 13.863], [4.194, 9.11, 16.819], [1.655, 7.661, 24.172], [1.653, 4.161, 24.178], [8.163, 4.166, 22.574], [7.247, 4.506, 15.799], [8.496, 7.473, 20.322], [8.162, 0.67, 22.573], [6.904, 0.666, 24.156], [4.454, 3.561, 16.143], [7.824, 6.067, 16.857], [8.194, 9.416, 24.523], [5.624, 5.839, 19.324], [6.541, 1.35, 14.57], [2.42, 0.829, 20.497], [2.91, 4.154, 22.594], [0.504, 9.414, 24.6], [4.32, 9.412, 23.065], [5.44, 3.458, 13.87], [1.655, 0.662, 24.174], [9.532, 2.608, 20.97], [0.191, 7.666, 22.778], [2.68, 4.209, 20.407], [5.755, 9.416, 24.586], [8.195, 5.92, 24.525], [9.876, 5.742, 17.088], [8.165, 7.664, 22.571], [9.18, 9.313, 20.97], [4.093, 5.835, 20.929], [5.433, 0.666, 22.771], [5.453, 2.29, 19.443], [0.346, 9.519, 18.157], [2.224, 1.837, 16.84], [5.718, 6.313, 17.227], [3.56, 3.789, 14.249], [1.524, 10.009, 16.587], [10.4, 7.658, 18.964], [2.74, 3.516, 17.138], [3.043, 1.993, 14.329], [8.24, 2.232, 12.852], [3.762, 0.987, 18.971], [8.634, 9.876, 14.311], [3.919, 9.452, 20.938], [1.829, 0.638, 15.161], [0.192, 1.271, 14.533], [5.011, 2.632, 11.243], [6.39, 2.866, 15.814], [2.888, 9.564, 11.989], [0.827, 6.15, 18.122], [2.348, 5.501, 10.306], [2.086, 4.237, 15.579], [8.822, 10.387, 18.514], [4.0, 3.952, 18.797], [0.481, 0.469, 19.672], [6.236, 2.022, 12.632], [7.771, 7.966, 18.386], [6.093, 2.254, 17.517], [8.404, 2.197, 15.914], [8.733, 1.274, 14.391]]}, "structure_after_r2SCAN": {"cell_angstrom": [10.5, 10.5, 30.0], "elements": "O O O O O Si Si O Si Si Si O Si Si O O O Si O Si Si O O Si Si Si O O O O O Si O O O O O O O O Si O O O Si O O O O O O O O Si O O O Si Si O Si Si Si O Si O Si O O O O O Hf O O O Hf O Hf O O O O O O O Hf O O O Hf Hf O O O O Hf O O O O O O Hf Hf O Hf O Hf O O Hf O O Hf Hf O O Hf O Hf O Hf O Hf O Hf O O Hf O Hf O O Hf O O O O O O O Hf Hf O O Nb O O Nb O O O O O Nb O O Nb Sn Nb O O O O O Sn O O O Nb", "tags": "101011000000111100101101001100010011001110100001010111001011010010110110211222221212112212212221212111111112222111222112211211122212121221211211111111111111111111111111111", "positions_angstrom": [[9.692, 7.374, 10.636], [6.463, 9.793, 5.398], [8.312, 5.863, 12.367], [7.145, 3.904, 5.778], [5.549, 5.994, 12.617], [9.312, 0.782, 9.148], [5.062, 9.721, 6.236], [4.737, 3.018, 6.322], [2.286, 0.317, 6.315], [1.471, 7.931, 7.584], [6.609, 5.971, 8.671], [3.157, 4.156, 8.052], [2.085, 5.574, 11.935], [9.608, 5.93, 11.389], [1.242, 8.154, 9.168], [2.65, 4.256, 12.701], [5.326, 6.929, 8.296], [5.747, 4.28, 6.513], [2.935, 6.813, 12.575], [3.699, 2.698, 7.511], [0.184, 8.619, 10.301], [2.501, 2.844, 10.183], [3.79, 0.089, 5.679], [7.427, 9.482, 18.075], [8.681, 3.822, 6.346], [6.807, 9.943, 8.665], [9.842, 9.943, 9.891], [4.539, 8.552, 11.712], [4.597, 8.189, 6.126], [6.177, 4.528, 8.064], [0.676, 4.201, 8.69], [3.86, 1.92, 10.245], [8.748, 3.639, 7.966], [8.982, 10.395, 5.458], [0.499, 5.716, 12.199], [6.753, 6.008, 10.276], [1.889, 9.407, 7.027], [8.011, 6.479, 7.95], [9.767, 2.165, 9.873], [7.674, 0.749, 9.134], [2.164, 4.184, 9.327], [4.516, 2.015, 8.73], [7.916, 7.324, 15.429], [9.978, 0.842, 7.675], [9.97, 1.032, 6.059], [5.452, 10.163, 7.775], [8.366, 7.775, 5.635], [9.702, 8.895, 16.544], [2.732, 6.909, 7.332], [1.07, 8.958, 11.605], [0.962, 0.732, 5.451], [7.193, 9.621, 16.495], [3.359, 0.451, 10.706], [4.348, 6.7, 13.455], [9.45, 2.54, 5.699], [2.49, 1.681, 7.189], [4.643, 7.922, 14.448], [7.912, 9.303, 5.976], [6.043, 9.142, 11.481], [6.4, 9.068, 9.91], [9.066, 6.73, 6.69], [6.897, 6.457, 11.838], [4.341, 6.862, 6.987], [4.889, 5.607, 6.082], [8.378, 8.848, 15.634], [9.337, 5.275, 6.008], [9.746, 3.661, 9.23], [6.218, 0.09, 12.074], [0.046, 7.358, 7.02], [7.031, 8.042, 12.113], [9.332, 4.718, 10.36], [7.828, 9.237, 7.61], [9.479, 9.362, 23.101], [7.678, 5.216, 18.836], [7.314, 1.901, 20.008], [0.092, 0.612, 22.822], [6.81, 7.611, 24.192], [5.659, 2.361, 24.632], [4.22, 2.36, 23.112], [2.851, 9.353, 24.574], [9.228, 5.691, 20.96], [0.407, 5.862, 24.638], [3.955, 5.649, 14.688], [5.66, 5.865, 24.632], [2.245, 6.657, 17.097], [4.245, 7.449, 19.061], [6.811, 4.112, 24.198], [2.85, 5.856, 24.586], [1.421, 4.206, 18.406], [0.092, 4.11, 22.825], [9.476, 2.362, 23.104], [2.876, 7.559, 20.53], [2.814, 0.61, 22.627], [5.339, 4.11, 22.816], [2.851, 2.352, 24.59], [6.569, 6.923, 20.557], [9.478, 5.862, 23.1], [4.054, 2.33, 21.04], [0.407, 2.359, 24.641], [1.586, 2.539, 20.604], [1.623, 6.004, 20.068], [2.142, 9.052, 19.206], [6.166, 9.985, 18.96], [8.948, 0.701, 20.397], [4.237, 9.493, 18.664], [6.049, 4.021, 20.285], [4.152, 7.164, 16.283], [5.341, 7.608, 22.806], [4.222, 5.858, 23.111], [2.817, 7.598, 22.626], [8.098, 2.365, 24.57], [8.049, 3.966, 20.503], [2.486, 9.864, 13.843], [4.181, 9.035, 16.808], [1.559, 7.607, 24.211], [1.558, 4.107, 24.217], [8.067, 4.112, 22.613], [7.221, 4.404, 15.89], [8.437, 7.417, 20.342], [8.067, 0.616, 22.612], [6.808, 0.612, 24.195], [4.421, 3.411, 16.177], [7.794, 6.005, 16.909], [8.098, 9.362, 24.562], [5.571, 5.818, 19.367], [6.494, 1.257, 14.605], [2.372, 0.766, 20.525], [2.815, 4.099, 22.633], [0.408, 9.359, 24.639], [4.224, 9.358, 23.104], [5.422, 3.385, 13.91], [1.56, 0.608, 24.213], [9.464, 2.557, 21.005], [0.095, 7.612, 22.817], [2.629, 4.144, 20.431], [5.659, 9.362, 24.625], [8.099, 5.865, 24.564], [9.839, 5.667, 17.123], [8.069, 7.609, 22.61], [9.097, 9.256, 20.997], [4.024, 5.785, 20.96], [5.337, 0.612, 22.81], [5.397, 2.244, 19.481], [0.289, 9.462, 18.172], [2.164, 1.726, 16.831], [5.669, 6.257, 17.265], [3.521, 3.677, 14.277], [1.506, 9.881, 16.584], [10.386, 7.606, 18.965], [2.711, 3.394, 17.166], [3.035, 1.88, 14.341], [8.168, 2.13, 12.838], [3.717, 0.935, 18.993], [8.548, 9.801, 14.314], [3.815, 9.413, 20.973], [1.82, 0.503, 15.162], [0.185, 1.108, 14.519], [4.931, 2.542, 11.294], [6.372, 2.762, 15.859], [2.877, 9.519, 11.952], [0.81, 6.082, 18.125], [2.353, 5.447, 10.336], [2.067, 4.132, 15.602], [8.756, 10.342, 18.539], [3.953, 3.866, 18.816], [0.43, 0.395, 19.714], [6.166, 1.928, 12.679], [7.756, 7.904, 18.391], [6.092, 2.161, 17.567], [8.401, 2.078, 15.91], [8.724, 1.19, 14.372]]}, "run_times": ["melt and quench of 2 cells with the learned potential PET-MAD, 64 runs (171 atoms): 3,361 to 6,929 s each on 4 vCPUs (AMD EPYC, Intel Xeon).", "r²SCAN relaxation, 128 runs (171 atoms): 155 to 892 s each on 16 vCPUs (AMD EPYC, Intel Xeon).", "HSE06 single point, 4 runs (171 atoms): 633 to 824 s each on 16 vCPUs (AMD EPYC, Intel Xeon)."]}